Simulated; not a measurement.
{"what": "The least recoil energy that knocks O off a surface, as in sputtering and in the ion step of plasma atomic layer etching", "surface": "fluorinated bixbyite In₂O₃(111), with 10.1 F per nm²", "kick": "It's given to the O atom, along the outward normal.", "series": "Other records change the material, its ending, the modifier, its coverage, the kicked atoms or the angle.", "method": "Born–Oppenheimer molecular dynamics in plane-wave PAW DFT, with r²SCAN in VASP, a cutoff of 400 eV and no dipole correction. It has Γ alone, Gaussian smearing of 0.08 eV, whose free energy it follows, and the PAW files F, In_d and O.", "search": "The kicked atoms are given one common velocity, and the rest start still, at 0 K. Velocity Verlet moves them on VASP's forces, with no thermostat and a time step that keeps each move under about 0.1 Å. As bonds stretch, the electrons are solved again from spin-polarised starts, and a lower state is taken. A trial near the threshold then goes back to about where that state became the lower. The energy that it still gains is added to the outward motion of the kicked atoms and their ligands. A trial ends once the leading atom has turned back, or has come clear, with whatever it carries, by 2.5 Å more than the covalent radii's sum and at least 4 Å, or by 0.8 Å less once it's over the whole slab and pulled by under 0.2 eV/Å. One that does neither in 1.6 ps or 700 steps, or that nears the slab's next image, counts as not leaving. One that is clear counts as leaving if it has energy to spare. That is its kinetic energy along the normal, less the binding that remains and the numerical drift of the total energy, of which a hot molecule, or one with atoms that weren't kicked, is charged only its rise's share. The binding comes from the slab and the fragment calculated apart, each neutral and as it stands. Kicks are tried until one that takes it off and one that doesn't lie within 6%. That assumes that a stronger kick never does less, which can fail where the atom runs into others or can take them with it. Where that seemed likely, a weaker kick was tried too.", "limits": "This is one site and one direction, and counts only the first flight. What leaves is taken to be neutral, and the electrons stay in their lowest state that was found. Their total spin is free to change, which a real flight may be too quick for, and would then cost more. There are no vibrations, which would spread the threshold, and no spin–orbit coupling, which would lower it for a heavy open-shell atom. It isn't the ion energy at which sputtering begins, since an ion passes on only part of its energy, and that has to be turned outwards.", "check_against_measurements": "Three thresholds in r²SCAN were checked against electron-beam damage. A threshold's largest part is the energy to free an atom, which was checked by 24 elements' cohesive energies, without zero-point or spin–orbit terms. In r²SCAN those are a mean of 0.36 eV (6%) off, and the differences between elements 0.51 eV (25%), of which 94% have the right sign. The three thresholds meet the marks that were set beforehand, and those differences miss theirs, of 20%. Neither check has a surface of this sort, so it's unchecked.", "slab": "In₄₈F₁₈O₆₃, over 178 Å². The slab was cut from the bulk crystal, with 3 trilayers, of which the lowest is held. Some of the top layer's O were each exchanged for two F, at places that were sought with the learned potential PET-MAD and ranked in r²SCAN+rVV10. That layer is a disordered oxyfluoride, with one F in nine below the plane of its In. Its back is bare and relaxed. The ending has many forms. This is the lowest that a search found in this cell, and an adsorbate may bring about a lower one. The slab's highest filled level lies in its lower half, about 0.3 eV inside the upper half's gap. Its lattice is r²SCAN+rVV10's, from our DFT code. Its free atoms were relaxed in r²SCAN in VASP, to a largest force of 0.03 eV/Å.", "threshold_in_r²SCAN": {"eV": 8.3, "between_eV": [8.078, 8.522], "found": "as the middle of those two kicks, to within 2.7%", "the_O_leaves_just_above_it_as": "O", "ratio_to_the_frozen_removal_energy": 1.21}, "the_kicked_atoms": {"about": "In r²SCAN, before the kick. Bonds are judged by distance, up to 1.25 times the covalent radii's sum, but none is counted between a compound's cations, and only one for an H on a non-metal. Bader's charges scatter by about 0.1 e between like atoms.", "kicked_mass_Da": 16.0, "depth_of_the_O_under_the_highest_atom_Å": 2.36, "bonds_to_the_rest_Å": {"O–In": [2.09, 2.12, 2.17, 2.42]}, "Bader_charges_e": {"the_kicked_O": -1.24, "mean_of_the_atoms_that_hold_it": {"In": 1.97}}, "the_slab's_gap_on_these_k_points_eV": 1.49}, "frozen_removal_energy": {"about": "The energy to take the kicked atoms far away with every atom frozen, theirs and the slab's, as single points on the r²SCAN structure. The slab and the free atoms are each neutral, and each the lowest that a few starting spins led to. The other methods start from r²SCAN's electronic states, and only rVV10 has long-range dispersion. Nothing relaxes, so it's more than a desorption energy.", "eV": {"r²SCAN": 6.87, "r²SCAN+rVV10": 6.97, "PBEsol": 6.89, "RPBE": 5.93, "HSE06": 6.58}, "the_methods": "agree that it costs energy", "spread_eV": 1.04, "spread_%_of_r²SCAN's": 15.1, "moments_in_r²SCAN_μB": {"free O": 2, "the slab that is left": 0.0}}, "trials_in_r²SCAN": [{"kick_eV": 8.078, "outcome": "the O turned back", "after_fs": 121, "steps_calculated": 59, "highest_rise_Å": 3.46, "gained_by_changes_of_spin_state_eV": 0.07, "drift_of_the_total_energy_%_of_the_kick": 0.8}, {"kick_eV": 8.522, "outcome": "O leaves", "after_fs": 99, "steps_calculated": 70, "highest_rise_Å": 4.34, "kinetic_energy_along_the_normal_eV": 0.39, "binding_that_remains_eV": 0.08, "spare_eV": 0.24, "gained_by_changes_of_spin_state_eV": 0.13, "drift_of_the_total_energy_%_of_the_kick": 0.8}, {"kick_eV": 9.911, "outcome": "O leaves", "after_fs": 56, "steps_calculated": 48, "highest_rise_Å": 4.0, "kinetic_energy_along_the_normal_eV": 2.14, "binding_that_remains_eV": 0.08, "spare_eV": 1.98, "gained_by_changes_of_spin_state_eV": 0.1, "drift_of_the_total_energy_%_of_the_kick": 0.8}], "the_slowest_flight_that_left": {"about": "In r²SCAN, after the kick of 8.522 eV. The rise, the kinetic energy and the pull are along the normal, for the centre of mass of the kicked atoms with any ligands that hung on them, less any that have broken away. Their moment is that within the PAW spheres, which hold only part of it.", "columns": ["fs", "rise_Å", "kinetic_energy_eV", "the_cell's_potential_energy_eV", "pull_back_eV_per_Å", "moment_μB"], "rows": [[5.37, 0.54, 8.0, 0.54, 1.68, 0.0], [11.05, 1.07, 6.67, 1.79, 3.37, 0.0], [16.34, 1.52, 4.9, 3.34, 4.55, 0.0], [24.33, 2.04, 2.53, 5.25, 3.71, 0.45], [35.29, 2.57, 1.49, 6.32, 1.45, 1.22], [49.17, 3.08, 0.87, 6.89, 0.91, 1.38], [66.39, 3.57, 0.55, 6.98, 0.42, 1.49], [84.39, 4.01, 0.43, 7.07, 0.19, 1.55]], "hardest_pull_eV_per_Å": 4.76, "at_a_rise_of_Å": 1.69, "as_O_comes_clear": {"angle_from_the_normal_deg": 27, "kinetic_energy_of_its_sideways_motion_eV": 0.1, "kinetic_energy_of_the_slab_eV": 0.89, "largest_move_of_an_atom_of_the_slab_Å": 0.53}}, "least_energy_of_a_particle_that_could_give_the_kick": {"about": "By the kinematics of one elastic head-on collision, from the r²SCAN threshold. They hold only for one direct hit from behind the atom, as by an electron that has crossed a thin foil, and aren't thresholds for a plasma's ions.", "an_ion_eV": {"He": 13.0, "Ne": 8.41, "Ar": 10.2, "Kr": 15.4, "Xe": 21.4}, "an_electron_keV": 57.3}, "tests_of_the_method": {"The frozen removal energy in r²SCAN on a shifted 2×2 mesh": {"eV": 7.01, "difference_eV": 0.15, "difference_%": 2.1}, "The frozen removal energy in r²SCAN with harder or semicore PAW files at 600 eV": {"eV": 6.87, "difference_eV": 0.0, "difference_%": 0.0}}, "structure": {"about": "In Å, with atoms counted from 0.", "cell": [[14.324, 0.0, 0.0], [-7.162, 12.405, 0.0], [0.0, 0.0, 22.9]], "symbols": ["O", "O", "O", "O", "O", "O", "O", "O", "O", "O", "O", "O", "In", "In", "In", "In", "In", "In", "In", "In", "In", "In", "In", "In", "In", "In", "In", "In", "O", "O", "O", "O", "O", "O", "O", "O", "O", "O", "O", "O", "O", "O", "O", "O", "O", "O", "O", "O", "O", "O", "O", "O", "In", "In", "In", "In", "In", "In", "In", "In", "In", "In", "In", "In", "In", "In", "In", "In", "O", "O", "O", "O", "O", "O", "O", "O", "O", "O", "O", "O", "O", "O", "O", "O", "O", "O", "O", "O", "O", "O", "F", "O", "In", "In", "In", "In", "In", "In", "In", "In", "In", "In", "In", "In", "In", "In", "In", "In", "O", "F", "O", "F", "F", "O", "O", "F", "F", "F", "F", "F", "F", "F", "F", "F", "F", "F", "F", "F", "F"], "positions": [[1.769, 9.211, 2.0], [-0.072, 6.263, 2.0], [-1.705, 9.331, 2.0], [3.417, 6.01, 2.369], [-3.668, 6.436, 2.37], [0.243, 12.359, 2.369], [1.933, 3.287, 2.508], [9.039, 9.083, 2.508], [10.505, 0.03, 2.508], [7.343, 6.12, 2.468], [8.788, 2.981, 2.468], [5.347, 3.3, 2.468], [3.259, 8.071, 2.965], [6.966, 1.944, 2.857], [-1.804, 5.543, 2.966], [5.36, 5.396, 2.857], [9.152, 5.06, 2.857], [-1.462, 11.191, 2.966], [7.268, 8.181, 3.105], [-0.003, 8.268, 2.784], [3.6, 2.203, 3.105], [10.611, 2.016, 3.104], [-3.327, 8.433, 3.094], [0.326, 2.225, 3.333], [1.802, 11.065, 3.093], [-5.4, 11.005, 3.333], [5.066, 11.575, 3.333], [1.517, 5.307, 3.093], [6.798, 10.41, 3.373], [12.776, 1.308, 3.37], [1.904, 0.682, 3.372], [5.116, 0.781, 3.595], [5.277, 7.579, 3.595], [11.084, 4.04, 3.595], [-3.326, 10.585, 3.854], [3.665, 9.989, 3.854], [-0.346, 4.232, 3.854], [-1.633, 7.364, 4.07], [0.03, 10.132, 4.069], [1.596, 7.308, 4.069], [8.797, 5.146, 4.939], [7.244, 2.191, 4.935], [5.431, 5.051, 4.949], [10.557, 1.812, 5.228], [3.438, 2.37, 5.228], [7.461, 8.168, 5.253], [1.98, 11.611, 5.377], [1.901, 4.915, 5.386], [-3.931, 8.284, 5.385], [0.313, 1.998, 5.52], [-5.605, 11.153, 5.505], [5.315, 11.672, 5.482], [10.513, 4.029, 5.78], [6.875, 10.192, 5.863], [5.363, 1.278, 5.75], [12.585, 1.341, 5.811], [2.057, 0.85, 5.897], [5.608, 7.084, 5.828], [0.006, 4.19, 6.01], [7.158, 4.071, 5.973], [3.561, 10.321, 5.997], [-3.58, 10.287, 5.994], [3.769, 4.294, 6.153], [0.253, 10.482, 6.159], [8.922, 6.934, 6.184], [1.763, 6.998, 6.133], [-2.069, 7.382, 6.135], [8.742, 1.151, 6.142], [-0.283, 6.329, 6.625], [-1.581, 9.47, 6.603], [1.818, 9.056, 6.763], [5.188, 9.047, 6.559], [-1.939, 3.398, 6.586], [-3.222, 12.323, 6.531], [3.797, 6.476, 6.779], [10.79, 5.912, 6.801], [6.849, 0.108, 6.717], [5.467, 3.086, 6.928], [7.083, 5.882, 7.02], [8.915, 3.224, 6.985], [1.84, 0.873, 8.039], [7.199, 10.462, 7.996], [12.797, 0.937, 7.927], [-3.814, 10.158, 8.181], [3.731, 10.783, 8.09], [0.167, 4.06, 8.19], [8.82, 7.528, 8.244], [9.091, 0.816, 8.22], [3.271, 4.162, 8.244], [0.171, 10.57, 8.581], [1.687, 6.513, 8.36], [-2.033, 7.453, 8.55], [-3.608, 12.235, 8.743], [-0.365, 6.175, 8.843], [5.341, 9.491, 8.806], [-1.691, 9.469, 8.788], [1.998, 9.57, 8.975], [-1.577, 2.951, 8.729], [7.146, 0.216, 8.928], [0.131, 0.026, 8.88], [10.525, 6.443, 9.011], [3.769, 6.386, 8.977], [10.925, 0.174, 9.146], [7.401, 5.918, 9.135], [1.691, 3.747, 9.624], [9.136, 2.889, 9.124], [4.916, 3.066, 8.998], [8.786, 9.367, 9.23], [5.221, 1.035, 9.116], [5.342, 5.105, 9.709], [9.253, 4.927, 9.479], [-2.168, 4.948, 9.419], [-2.176, 11.009, 10.081], [3.599, 8.403, 9.513], [11.055, 2.204, 9.68], [3.169, 2.467, 10.339], [5.798, 7.377, 8.656], [7.448, 6.695, 10.946], [0.274, 5.11, 10.553], [-5.401, 11.443, 10.053], [-4.037, 8.252, 10.323], [2.825, 5.341, 10.56], [2.417, 11.277, 10.304], [0.248, 8.192, 9.62], [7.93, 1.529, 10.409], [6.939, 9.278, 10.247], [0.119, 2.054, 9.991], [7.035, 3.515, 9.094], [5.581, 11.677, 10.033]], "held_atoms": [0, 1, 2, 3, 4, 5, 6, 7, 8, 9, 10, 11, 12, 13, 14, 15, 16, 17, 18, 19, 20, 21, 22, 23, 24, 25, 26, 27, 28, 29, 30, 31, 32, 33, 34, 35, 36, 37, 38, 39], "kicked_atoms": [89], "direction_of_the_kick": [0, 0, 1], "moves_of_over_0.2_Å_by_the_end_of_the_trial_at_8.522_eV": {"O 89": [0.05, 0.76, 4.34], "In 95": [-0.09, 0.03, 0.19], "In 96": [0.03, 0.13, 0.23], "In 98": [0.03, -0.24, 0.34], "F 112": [-0.27, -0.23, 0.33], "F 122": [0.22, -0.21, 0.28], "F 123": [-0.06, 0.52, -0.07]}}, "run_times": ["r²SCAN relaxation in VASP (129 atoms): 1,942 s on 32 vCPUs (AMD EPYC).", "single point in VASP (r²SCAN), 8 runs (128 to 129 atoms): 240 to 1,056 s each on 32 vCPUs (AMD EPYC).", "single points of a free atom or molecule in VASP, in several spin states (r²SCAN), 2 runs (1 atoms): 37 to 46 s each on 16 vCPUs (AMD EPYC).", "a leg of a r²SCAN trajectory in VASP, 11 runs (129 atoms): 459 to 8,349 s each on 32 vCPUs (AMD EPYC, Intel Xeon).", "single points in VASP (r²SCAN, r²SCAN+rVV10, PBEsol, RPBE), 2 runs (128 to 129 atoms): 334 to 517 s each on 32 vCPUs (AMD EPYC, Intel Xeon).", "single points of a free atom or molecule in VASP, in several spin states (r²SCAN, r²SCAN+rVV10, PBEsol, RPBE) (1 atoms): 45 s on 16 vCPUs (AMD EPYC).", "r²SCAN single point in VASP, with Bader's charges by critic2 (129 atoms): 321 s on 32 vCPUs (Intel Xeon).", "single points in VASP (r²SCAN, HSE06), 2 runs (128 to 129 atoms): 1,727 to 2,448 s each on 32 vCPUs (AMD EPYC).", "single points of a free atom or molecule in VASP, in several spin states (r²SCAN, HSE06) (1 atoms): 55 s on 16 vCPUs (AMD EPYC)."]}